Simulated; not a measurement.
{"reaction": "Ta(NtBu)(OtBu)3 → Ta(NtBu)(OtBu)2 + OtBu", "what": "Loss of OtBu from tris(tert-butoxo)(tert-butylimido)tantalum as a radical, in the gas", "ligands": {"NtBu": "tert-butylimido", "OtBu": "tert-butoxo"}, "about": "Each species is calculated as one uncharged molecule in vacuum, in its lowest form found, whatever its form in a real solid, liquid or vapour. Molecules are chosen to fill series, and some have never been made.", "series": ["Loss of OtBu from M(NtBu)(OtBu)3 as a radical, in the gas", "Loss of X from Ta(NtBu)X3 as a radical, in the gas", "Loss of OtBu from Ta(OtBu)3Z (Z doubly bound) as a radical, in the gas"], "method": {"program": "The DFT code, in Gaussian basis sets, with all electrons and scalar relativity (X2C).", "structures": "Shapes, conformers and spins were searched with the learned potential OrbMol-v2. The lowest few of each spin were then relaxed in PBE0-D3(BJ), which also gave the harmonic vibrations. That used x2c-TZVPPall on C and H, and the energies' basis on other atoms.", "energies": "Single points on those structures, each with a search for lower electronic states, in x2c-TZVPPall (quadruple zeta from K on) with added diffuse functions, and with no counterpoise correction. Open shells are unrestricted, and so is a singlet where that lowers it. Each species has the spin that is lowest in ωB97M-V, which is the main method. ωB97M(2) is a double hybrid. Its second-order term can fail badly for a partly filled d shell, above all in the first row.", "thermal_terms": "An ideal gas at 1 bar, of rigid rotors with PBE0-D3(BJ)'s unscaled harmonic vibrations. The entropy of modes under about 100 cm⁻¹ is damped by Grimme's formula. Only one conformer counts, so entropies and free energies of floppy molecules are rough. All the methods share these terms, and the spin–orbit shift.", "charges_and_bond_orders": "Intrinsic charges and spin populations come from the DFT code's own form of intrinsic atomic orbitals, and bond orders are Wiberg–Mayer indices in similar orbitals.", "spin_orbit_coupling": "Its shift is that of self-consistent two-component PBE0, in a triple-zeta basis with spin–orbit core potentials on heavy atoms. A light degenerate radical has its first-order lowering instead, and a free F, Cl or Br atom has its hydride's shift plus that lowering (an atom's from the DFT code's built-in PBE atom)."}, "check_against_measurements": "This reaction counts as unchecked, as the check had too few cases like it. On 30 measured transition metals' bond enthalpies (nearly all to F, Cl or methyl, and none of them to Zr or Hf), ωB97M-V is off by a mean of 18 kJ/mol (4.8%), and passes the marks that were set beforehand.", "check_of_the_search": "Of 139 random reactions that were searched again, with 2.5 times the effort and other random starts, 0 of 263 species and 2 of 32 saddles came out over 4 kJ/mol lower. The largest fall in a barrier was 41 kJ/mol (13%). The reaction enthalpies moved by a mean of 0.1 kJ/mol (0.04%). That leaves out 1 whose repeat hadn't ended.", "products_less_reactants": {"enthalpy_at_298_K_kJ_per_mol": {"ωB97M-V": 487.6, "PBE0-D3(BJ)": 473.5, "r²SCAN-D4": 470.6, "ωB97M(2)": 492.9}, "agreement": "The 4 values agree on its sign. They span 22 kJ/mol, or 5% of ωB97M-V's.", "its_parts_kJ_per_mol": {"ωB97M-V electronic energy": 498.1, "spin–orbit shift": -1.3, "PBE0-D3(BJ) zero-point energy": -10.9, "heating to 298 K": 1.7}, "PBE0-D3(BJ)_entropy_at_298_K_J_per_mol_K": 230, "ωB97M-V_Gibbs_energy_at_1_bar_kJ_per_mol": {"298 K": 419, "500 K": 371, "700 K": 322}, "D3(BJ)_dispersion's_part_of_PBE0's_value_kJ_per_mol": 30.3}, "the_broken_bond_in_PBE0-D3(BJ)": {"ligand": "OtBu", "distances_Å": {"Ta–O": 1.893}, "bond_order": 0.94, "relaxed_force_constant_N_per_m": 395, "ligand's_intrinsic_charge_e": -0.36, "ligand's_Bader_charge_e": -0.61, "electronic_energy_to_part_the_unrelaxed_fragments_kJ_per_mol": 506, "their_relaxation_afterwards_kJ_per_mol": {"the rest": -18, "the ligand": -5}}, "ceilings_on_the_rate": {"method": "A rough ceiling, as no path was searched: the equilibrium constant, times the rate at which the two products would rejoin if every collision of hard spheres 5 Å across did so, and at most kT/h. A barrier to rejoining, a change of spin or the need to line up makes the real rate lower, perhaps by powers of ten. It's the forward rate alone, in the high-pressure limit, so a small molecule at a reactor's pressure can be far slower, and a surface far faster. The rates aren't checked against measurements, and an error of 10 kJ/mol changes one 8-fold at 300 °C. The methods share their entropies, whose error can be tenfold too, and isn't in the spread.", "200 °C": {"log10_of_the_rate_per_s": {"ωB97M-V": -31.9, "PBE0-D3(BJ)": -30.4, "r²SCAN-D4": -30.1, "ωB97M(2)": -32.5}, "spread_across_methods_in_powers_of_ten": 2.5, "in_ωB97M-V": {"set_by": "the products' parting", "ΔH_kJ_per_mol": 486, "log10_of_the_prefactor_of_exp(−ΔH/RT)_per_s": 21.7}}, "300 °C": {"log10_of_the_rate_per_s": {"ωB97M-V": -22.5, "PBE0-D3(BJ)": -21.2, "r²SCAN-D4": -21.0, "ωB97M(2)": -23.0}, "spread_across_methods_in_powers_of_ten": 2.0, "in_ωB97M-V": {"set_by": "the products' parting", "ΔH_kJ_per_mol": 485, "log10_of_the_prefactor_of_exp(−ΔH/RT)_per_s": 21.7}}, "400 °C": {"log10_of_the_rate_per_s": {"ωB97M-V": -15.9, "PBE0-D3(BJ)": -14.8, "r²SCAN-D4": -14.6, "ωB97M(2)": -16.3}, "spread_across_methods_in_powers_of_ten": 1.7, "in_ωB97M-V": {"set_by": "the products' parting", "ΔH_kJ_per_mol": 484, "log10_of_the_prefactor_of_exp(−ΔH/RT)_per_s": 21.6}}}, "species": [{"species": "Ta(NtBu)(OtBu)3", "name": "tris(tert-butoxo)(tert-butylimido)tantalum", "formula": "C16H36NO3Ta", "spin": "singlet", "starts_relaxed": {"by the learned potential": 48, "by DFT, until clearly higher": 2}, "in_PBE0-D3(BJ)": {"bonds_to_the_centre": [{"ligand": "NtBu", "count": 1, "distances_Å": {"Ta–N": 1.774}, "bond_order": 1.94, "relaxed_force_constant_N_per_m": 750, "ligand's_intrinsic_charge_e": -0.51}, {"ligand": "OtBu", "count": 3, "distances_Å": {"Ta–O": 1.893}, "bond_order": 0.94, "relaxed_force_constant_N_per_m": 395, "ligand's_intrinsic_charge_e": -0.36}], "angles_degrees": {"N–Ta–O": [110], "O–Ta–O": [109]}, "centre's_charge_e": {"intrinsic": 1.6, "Bader": 2.76}, "dipole_moment_D": 0.81, "highest_filled_level_eV": -6.7, "orbital_gap_eV": 6.42, "zero_point_energy_kJ_per_mol": 1322.9, "entropy_at_298_K_J_per_mol_K": 759, "strongest_harmonic_infrared_bands_[cm⁻¹,km/mol]": [[1029, 931], [1214, 504], [1354, 220], [3132, 217], [3137, 255]], "atoms_Å": "Ta 0.000 0.000 0.000; C -3.238 2.053 -1.088; C -2.814 0.619 -1.405; C -3.874 -0.351 -0.882; C -2.677 0.452 -2.918; N -1.558 0.341 -0.777; H -3.372 2.183 -0.013; H -2.477 2.758 -1.426; H -4.181 2.299 -1.583; H -3.963 -0.269 0.203; H -3.604 -1.380 -1.125; H -4.849 -0.138 -1.326; H -1.946 1.159 -3.315; H -3.632 0.630 -3.418; H -2.342 -0.558 -3.161; C 0.957 2.652 -2.336; C 1.743 1.353 -2.258; C 3.238 1.627 -2.229; C 1.385 0.433 -3.416; O 1.417 0.695 -1.045; H 1.207 3.295 -1.490; H 1.183 3.190 -3.259; H -0.113 2.443 -2.306; H 3.489 2.257 -1.374; H 3.557 2.134 -3.141; H 3.791 0.690 -2.139; H 1.632 0.896 -4.373; H 1.935 -0.506 -3.333; H 0.316 0.212 -3.403; C -0.798 -3.275 -1.444; C -0.381 -3.132 0.011; C 0.650 -4.186 0.383; C -1.589 -3.209 0.932; O 0.237 -1.868 0.187; H -1.280 -4.239 -1.619; H -1.498 -2.482 -1.711; H 0.074 -3.200 -2.096; H 0.967 -4.053 1.419; H 1.527 -4.099 -0.260; H 0.235 -5.190 0.273; H -1.279 -3.076 1.970; H -2.303 -2.422 0.680; H -2.090 -4.174 0.841; C -0.793 2.995 2.057; C -0.652 1.599 2.643; C -2.017 0.974 2.889; C 0.165 1.630 3.924; O 0.059 0.794 1.717; H 0.192 3.422 1.861; H -1.346 2.954 1.117; H -1.326 3.655 2.744; H -2.595 1.567 3.601; H -1.904 -0.035 3.289; H -2.573 0.913 1.952; H -0.329 2.240 4.684; H 1.153 2.049 3.730; H 0.290 0.620 4.317"}}, {"species": "Ta(NtBu)(OtBu)2", "name": "bis(tert-butoxo)(tert-butylimido)tantalum", "formula": "C12H27NO2Ta", "spin": "doublet", "⟨S²⟩_in_ωB97M-V": 0.754, "starts_relaxed": {"by the learned potential": 48, "by DFT, until clearly higher": 2}, "in_PBE0-D3(BJ)": {"bonds_to_the_centre": [{"ligand": "NtBu", "count": 1, "distances_Å": {"Ta–N": 1.769}, "bond_order": 2.0, "relaxed_force_constant_N_per_m": 743, "ligand's_intrinsic_charge_e": -0.49}, {"ligand": "OtBu", "count": 2, "distances_Å": {"Ta–O": 1.887}, "bond_order": 0.97, "relaxed_force_constant_N_per_m": 402, "ligand's_intrinsic_charge_e": -0.36}], "angles_degrees": {"N–Ta–O": [116], "O–Ta–O": [123]}, "centre's_charge_e": {"intrinsic": 1.2, "Bader": 2.17}, "centre's_intrinsic_spin_population": 1.08, "dipole_moment_D": 0.94, "highest_filled_level_eV": -5.25, "orbital_gap_eV": 3.63, "zero_point_energy_kJ_per_mol": 990.8, "entropy_at_298_K_J_per_mol_K": 666, "strongest_harmonic_infrared_bands_[cm⁻¹,km/mol]": [[1036, 543], [1214, 333], [1353, 224], [3128, 194], [3137, 208]], "atoms_Å": "Ta 0.000 0.000 0.000; C -3.195 2.312 0.686; C -2.647 1.687 -0.598; C -3.674 0.714 -1.176; C -2.348 2.786 -1.617; N -1.447 0.974 -0.292; H -3.410 1.535 1.422; H -2.460 2.994 1.116; H -4.114 2.867 0.487; H -3.899 -0.072 -0.453; H -3.282 0.244 -2.080; H -4.603 1.230 -1.428; H -1.605 3.478 -1.217; H -3.250 3.350 -1.864; H -1.951 2.350 -2.536; C 1.225 0.412 -3.530; C 1.993 0.918 -2.319; C 1.834 2.423 -2.172; C 3.460 0.531 -2.405; O 1.455 0.293 -1.165; H 0.168 0.669 -3.438; H 1.613 0.858 -4.448; H 1.313 -0.673 -3.609; H 0.778 2.680 -2.070; H 2.237 2.942 -3.044; H 2.363 2.774 -1.284; H 3.929 0.986 -3.280; H 3.992 0.866 -1.513; H 3.562 -0.553 -2.481; C -2.180 -1.857 2.324; C -1.189 -2.585 1.430; C -1.906 -3.256 0.268; C -0.380 -3.596 2.225; O -0.279 -1.638 0.895; H -2.905 -2.554 2.749; H -1.658 -1.359 3.142; H -2.718 -1.101 1.748; H -1.185 -3.742 -0.392; H -2.459 -2.513 -0.310; H -2.609 -4.009 0.629; H 0.347 -4.091 1.578; H 0.160 -3.097 3.031; H -1.031 -4.356 2.661"}}, {"species": "OtBu", "name": "tert-butoxyl radical", "formula": "C4H9O", "smiles": "CC(C)(C)[O]", "spin": "doublet", "⟨S²⟩_in_ωB97M-V": 0.754}], "run_times": ["search over shapes, conformers and spins, with the learned potential OrbMol-v2, 3 runs (14 to 57 atoms): 17 to 873 s each on 4 vCPUs (AMD EPYC, Intel Xeon).", "PBE0-D3(BJ) relaxations and vibrations, in the DFT code (57 atoms): 1,220 s on 32 vCPUs (AMD EPYC).", "single points in four functionals, with PBE0's charges and bond orders, in the DFT code (57 atoms): 470 s on 32 vCPUs (AMD EPYC).", "PBE0-D3(BJ) relaxations and vibrations, in the DFT code (43 atoms): 4,288 s on 16 vCPUs (AMD EPYC).", "single points in four functionals, with PBE0's charges and bond orders, in the DFT code (43 atoms): 747 s on 16 vCPUs (AMD EPYC).", "PBE0-D3(BJ) relaxations and vibrations, in the DFT code (14 atoms): 50 s on 4 vCPUs (AMD EPYC).", "single points in four functionals, with PBE0's charges and bond orders, in the DFT code (14 atoms): 85 s on 4 vCPUs (AMD EPYC).", "PBE0 single points without and with spin–orbit coupling, in the DFT code, 2 runs (43 to 57 atoms): 70 to 301 s each on 16 vCPUs (AMD EPYC).", "PBE0 single points without and with spin–orbit coupling, in the DFT code (14 atoms): 50 s on 4 vCPUs (AMD EPYC).", "PBE0-D3(BJ) single points of the two unrelaxed fragments, in the DFT code (43 atoms): 45 s on 16 vCPUs (AMD EPYC)."]}